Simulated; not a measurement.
{"formula": "PbSe", "space_group": "Fm-3m", "property": "orbital make-up of the electronic states", "method": {"name": "r²SCAN+rVV10, with Löwdin's projections of the states", "program": "our DFT code", "known_error": "In our tests on 61 crystals, our DFT code and VASP agreed within 0.05 eV on a centre and 1 point on a share nine times in ten, but another choice of orbitals often changes a share by 10 to 60% of itself, and typically moves a centre by 0.1 eV, or by 0.3 for an early metal's d and 0.7 for a metal's p."}, "notes": ["Our DFT code projects the states on free atoms' orbitals, made orthogonal by Löwdin's method, and our own script averages over energy, so counts and shares are approximate.", "A shell's centre is the mean energy of the middle 80% of its filled states, over all its element's atoms, and its marks are the means around their 10% and 90% points. Its count includes its share of the bonds, so a formally empty shell has one too.", "Energies are from the valence-band top, and states are counted down to −17 eV. A shell may have gaps between its marks, so its centre is a mean and needn't be a level. Weight in a distant band can pull a mark far out, and the centre too.", "The shares of the highest filled and the lowest empty state are means over any states that are degenerate with them. Those within 0.3 eV can differ, since a flatter band nearby can outweigh that state.", "The rest of the states lies in shells that aren't named, such as most elements' outer s, or in no orbital, as between the atoms.", "These states are calculated without spin–orbit coupling, which would split Pb 6p and Se 4p, and could mix or swap the make-up of the band edges.", "The remaining notes are on the crystal's structure and ground state.", "Without spin–orbit coupling, the gap in r²SCAN+rVV10 of a compound of Pb, Bi or Po can be far wider than the real one, as it is in PbTe and Bi₂Te₃.", "With spin–orbit coupling a gap in r²SCAN+rVV10 is usually too narrow, so it needn't be nearer the real one than the gap without."], "structure": {"cell": {"a": 6.139}, "sites": [["Pb", "4a", 0, 0, 0], ["Se", "4b", 0.5, 0.5, 0.5]], "relaxed_in": "r²SCAN+rVV10", "starting_structure": "a calculated one from the Materials Project"}, "values": {"filled_shells": {"Pb 6s": {"electrons_per_atom": 1.9, "centre_eV": -7.59, "lower_mark_eV": -9.6, "upper_mark_eV": -1.7}, "Pb 6p": {"electrons_per_atom": 1.6, "centre_eV": null, "lower_mark_eV": null, "upper_mark_eV": -1.6}, "Se 4p": {"electrons_per_atom": 4.6, "centre_eV": -2.51, "lower_mark_eV": -5.6, "upper_mark_eV": -1.0}}, "shares_within_0.3_eV_of_the_valence_band_top_percent": {"Se 4p": 64, "Pb 6s": 25, "Pb 6p": 9, "the rest": 3}, "shares_within_0.3_eV_of_the_conduction_band_bottom_percent": {"Pb 6p": 71, "Se 4p": 7, "Pb 6s": 1, "the rest": 21}, "shares_of_the_highest_filled_state_percent": {"Se 4p": 70, "Pb 6s": 28, "the rest": 2}, "shares_of_the_lowest_empty_state_percent": {"Pb 6p": 76, "the rest": 24}}, "ground_state": {"method": "r²SCAN+rVV10", "program": "our DFT code", "energy_above_hull_meV_per_atom": 0, "magnetic_order": "none"}, "notes_on_the_results": {"notes": ["Part of Pb 6p lies far down, among the s bands, which pull its lower mark down to −12.6 eV, and can pull its centre too, which comes out at −4.05 eV, so neither is given as a value.", "The remaining notes are on the crystal's structure and ground state.", "The crystal's relaxation began in space group Pnma with 8 atoms in the primitive cell, and ended within 0.03 Å of the higher symmetry of space group Fm-3m.", "An estimate puts this formula's other structure higher. It rests on a stored DFT result in our DFT code's r²SCAN+rVV10."]}, "run_times": {"this_property": ["Our DFT code, r²SCAN+rVV10 single point with density of states (2 atoms, 8×8×8 k-mesh, 16×16×16 k-mesh for the density of states): 12 s on 4 vCPUs (Intel Xeon)."]}}